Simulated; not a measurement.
{"formula": "AcOI", "space_group": "P4/nmm", "property": "spin–orbit splittings at the band edges", "method": {"name": "r²SCAN with spin–orbit coupling", "program": "dft", "known_error": "In our tests on 11 semiconductors with no atom heavier than tellurium, r²SCAN's split-off energies were typically 5% under the measured ones (in Carrier and Wei, arXiv:cond-mat/0403409), while its gaps are usually too narrow, and its spin splittings have had only one test against measurement (Sakano et al., arXiv:1205.3005)."}, "notes": ["The bands, and so the gap, were made self-consistent with spin–orbit coupling, with no atom moved.", "The crystal has an inversion, which with time reversal keeps every level twofold, so no band's spins are split.", "The remaining notes are on the crystal's structure and ground state.", "The gap in r²SCAN+rVV10 is typically 20 to 30% too narrow, by our tests.", "With spin–orbit coupling a gap in r²SCAN+rVV10 is usually too narrow, so it needn't be nearer the real one than the gap without."], "structure": {"origin_choice": 2, "cell": {"a": 4.304, "c": 9.017}, "sites": [["Ac", "2c", 0.25, 0.25, 0.1374], ["O", "2a", 0.75, 0.25, 0], ["I", "2c", 0.25, 0.25, 0.6569]], "relaxed_in": "r²SCAN+rVV10", "starting_structure": "a calculated one from the Alexandria database"}, "values": {"r²SCAN_gap_without_the_coupling_eV": 4.28, "r²SCAN_gap_with_the_coupling_eV": 3.94, "valence_top_at": "Γ", "conduction_bottom_at": "Γ", "valence_spin_splitting_meV": 0, "valence_spin_splitting_coefficient_α_eV_Å": 0, "conduction_spin_splitting_meV": 0, "conduction_spin_splitting_coefficient_α_eV_Å": 0}, "ground_state": {"method": "r²SCAN+rVV10", "program": "dft", "energy_above_hull_meV_per_atom": 0, "magnetic_order": "none"}, "notes_on_the_results": {"notes": ["Without the coupling, the valence edge at Γ has three levels within 31 meV. With it, the second pair of levels there lies 60 meV lower than the first, and the third 706 meV lower. The closest fit to one threefold level has a split-off energy of 676 meV. That doesn't count as a value, since without the coupling another level lies 721 meV lower, and the coupling here may be strong enough to mingle the two.", "Without the coupling, the conduction edge isn't a threefold level that lies clear of the other bands, so it gets no split-off energy."]}, "run_times": {"this_property": ["r²SCAN single point, 2 runs (6 atoms): 12 s (64 k-points) and 14 s (216 k-points) on 4 vCPUs (Intel Xeon).", "r²SCAN single point with band energies, 2 runs (6 atoms, 64 k-points): 12 s (bands at 3 k-points) and 13 s (bands at 58 k-points) on 4 vCPUs (Intel Xeon).", "r²SCAN+SOC single point with band energies (6 atoms, 64 k-points, with a search for the band edges over many further k-points): 39 s on 16 vCPUs (AMD EPYC).", "Together these used 14 vCPU-minutes."]}}